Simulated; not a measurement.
{"formula": "WNi2Rh", "space_group": "Pmmn", "property": "electric field gradients and quadrupole couplings", "method": {"name": "r²SCAN", "program": "our DFT code", "known_error": "In our tests on 74 crystals, 83 quadrupole couplings of various elements lay typically 10% from the measured ones, and within 25% four times in five, though small ones can be far off."}, "notes": ["The gradients are for atoms at rest. Vzz is the tensor's principal value of largest size. A coupling is the size of eQVzz/h, for the isotope's tabulated quadrupole moment Q (Stone, IAEA, INDC(NDS)-0833, 2021).", "Spin–orbit coupling is left out, which can move the gradients at and beside W. In our tests it moved some heavy elements' by next to nothing, and Bi's in Bi₂Se₃ by over half.", "The gradient at Ni is less sure than the known error says. In our repeats of gradients over 0.3 × 10²¹ V/m² that passed our other checks, our DFT code's and VASP's sizes differed by over a quarter at 17 of 48 sites of Ni and 12 of 44 of Ir, against 4% of all others.", "We haven't compared a gradient at W with measurement, so the known error doesn't cover it."], "caution": "Some of these results are doubtful; see the notes after them.", "structure": {"origin_choice": 2, "cell": {"a": 4.258, "b": 5.172, "c": 4.531}, "sites": [["W", "2a", 0.25, 0.25, 0.1651], ["Ni", "4e", 0.25, 0.5004, 0.6543], ["Rh", "2b", 0.25, 0.75, 0.1637]], "relaxed_in": "r²SCAN", "starting_structure": "a calculated one from the Alexandria database"}, "values": {"sites": {"W": {"Vzz_1e21_V_per_m2": 7.9, "asymmetry": 0.7}, "Ni": {"Vzz_1e21_V_per_m2": 1.27, "asymmetry": 0.28, "Vzz_axis": "at 70° to its shortest bond (to Ni)", "isotope": "61Ni", "quadrupole_coupling_size_MHz": 4.97, "highest_NQR_line_MHz": 2.52}, "Rh": {"Vzz_1e21_V_per_m2": 7.41, "asymmetry": 0.59}}}, "ground_state": {"method": "r²SCAN", "program": "our DFT code", "energy_above_hull_meV_per_atom": 41, "magnetic_order": "none"}, "notes_on_the_results": {"notes": ["By Löwdin's projections, Ni's d orbitals hold 8.80 electrons, and dxy + dx²−y² − (dxz + dyz)/2 − dz² is +0.02, with z along the axis of Vzz. These counts move charge from anions to cations, so they compare only between sites with like neighbours, and to about 0.03 electron. A positive imbalance makes Vzz more positive, but uneven p orbitals, which aren't counted, often outweigh it.", "At W and Rh, a coarser mesh of k-points may change the gradient by up to a quarter, or by 0.04 × 10²¹ V/m² where it is small.", "The remaining notes are on the crystal's structure and ground state.", "The crystal lies 41 meV per atom above another structure of this formula, one built by analogy with a form of WNi₂Ir, in space group Pnma."]}, "run_times": {"this_property": ["Our DFT code, r²SCAN single point with electric field gradients, 2 runs (8 atoms): 25 s (1,800 k-points) and 55 s (3,744 k-points) on 16 vCPUs (Intel Xeon).", "Our DFT code, r²SCAN single point (8 atoms, 864 k-points): 78 s on 4 vCPUs (Intel Xeon).", "Together these used 27 vCPU-minutes."]}}